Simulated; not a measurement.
{"formula": "Ir2InAl", "space_group": "P4/mmm", "property": "optical response and colour of a metal", "method": {"name": "r²SCAN", "program": "dft", "known_error": "In our tests on 21 metals, its reflectance near 633 nm missed the measured one by 4 percentage points in the median, but by 19 to 28 in copper, TiN and AuAl₂, and in an earlier test by 38 in VN."}, "notes": ["The spectrum is that of independent particles, without local fields or spin–orbit coupling. The free electrons' damping isn't calculated, but taken as 0.1 eV. The transitions between bands are smeared by 0.1 eV, and their lifetimes, which would smooth peaks and dips, are left out.", "A reflectance is a flat surface's at normal incidence, and the colour is that of its mirror reflection in daylight. They and ε are means over polarisations. The film is free-standing and has that mean ε, and the sunlight is AM1.5G. The sphere is far smaller than the wavelength, and a value for a range is a mean over photon energy. The dip is the lowest clear local minimum from 390 to 750 nm, and its place is only rough.", "The lowest plasmon is taken as the first energy at which ε₁ rises through zero with an ε₂ under 2, or under 5 if that zero is sharp. The strongest peak of energy loss can lie far higher. Over 8 eV ε₁ often grazes zero, so the plasmon can be many eV wide, and another zero could have counted. Its energy hasn't been tested against measurement."], "values": {"unscreened_plasma_energy_of_free_electrons_eV": 6.12, "least_unscreened_plasma_energy_over_polarisations_eV": 5.73, "polarisation_of_plasmon_and_onset": "along c", "lowest_plasmon_eV": 19.55, "interband_onset_eV": null, "reflectance_percent": {"450 nm": 40, "550 nm": 43, "633 nm": 49, "650 nm": 49}, "permittivity_at_633_nm": {"ε1": 0.43, "ε2": 12}, "dip_in_reflectance": {"wavelength_nm": 440, "reflectance_percent": 40}, "interband_ε2": {"0.5 eV": 38, "0.75 eV": 22, "1 eV": 15, "1.25 eV": 12, "1.5 eV": 9.9, "2 eV": 11, "3 eV": 12, "5 eV": 8.2}, "colour_CIELAB": {"L*": 72, "a*": 3, "b*": 5, "C*": 6}, "sunlight_absorbed_by_an_opaque_piece_percent": 43, "daylight_through_a_10_nm_film_percent": 37, "width_of_hyperbolic_range_eV": 0.0, "absorption_of_a_small_sphere_in_water_um2_per_um3": {"400 to 700 nm": 17, "700 to 1350 nm": 8.1}, "mean_interband_ε2_from_800_to_2500_nm": 18}, "structure": {"cell": {"a": 2.987, "c": 6.772}, "sites": [["Ir", "2g", 0, 0, 0.279], ["In", "1c", 0.5, 0.5, 0], ["Al", "1d", 0.5, 0.5, 0.5]], "relaxed_in": "r²SCAN", "starting_structure": "a calculated one from the Alexandria database"}, "ground_state": {"method": "r²SCAN", "program": "dft", "energy_above_hull_meV_per_atom": 42, "magnetic_order": "none"}, "notes_on_the_results": {"notes": ["The free electrons' plasma energy is 6.12 eV (5.7 across c and 6.8 along c). The plasmon is given for light polarised along c, where the crystal conducts best. That polarisation's ε₁ first rises through zero at 2.46 eV, but with an ε₂ of 8.9 that is too damped to count as a plasmon. The lowest zero that is sharp, or has little loss, is the plasmon at 19.55 eV.", "For light polarised along c, the ε₂ of the transitions between bands is already over 1 at 0.3 eV, the lowest energy that is looked at, so no onset is given. A clear window, in which it stays under 1 just above the plasmon, is looked for only where the plasmon lies under 5 eV.", "At 633 nm, by axis, ε is 4.7 + 13i across c and −8.1 + 9.9i along c. Depending on the polarisation, it reflects 42% across c and 64% along c, a contrast of 22 points.", "The absorption of a small sphere of it in water has no strong, clear peak between 0.5 and 5 eV, but rises to 48 μm² per μm³ by 5 eV. The sphere's plasmon needs ε₁ near −3.5 and a small ε₂.", "From 1.49 eV to 2.45 eV, ε₁ is negative for one polarisation and positive for another, and that is the widest of several such stretches. But to count as hyperbolic it has to be larger in size than ε₂ in both, and no such range is 0.05 eV wide. Within that stretch it comes nearest at 2.20 eV, where ε is 5.0 + 13i across c and −3.5 + 7.8i along c."]}, "run_times": {"this_property": ["r²SCAN single point with independent-particle optics (4 atoms, 968 k-points, 484-point k-mesh for the optics, 56 bands, k·p interpolation between the k-points): 40 s on 4 vCPUs (AMD EPYC)."]}}